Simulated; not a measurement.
{"formula": "VNi2P3", "space_group": "Pmc2_1", "property": "plasma frequency and Fermi velocity", "method": {"name": "r²SCAN", "program": "The DFT code and BoltzTraP2 26.3.1", "known_error": "In our tests on 28 metals, its plasma frequencies missed the measured ones by 13% in the median and were mostly too high, most of all in the magnets Fe and FeSn, at 1.7 and 2.6 times the measured."}, "notes": ["BoltzTraP2 interpolated the bands from 1620 irreducible k-points. The sums over the Fermi surface are at 300 K, without spin–orbit coupling. The plasma frequency is Drude's, unscreened. All electrons are taken to have one mean free path λ, which isn't calculated. Correlations that make electrons heavier are left out."], "structure": {"cell": {"a": 3.223, "b": 8.72, "c": 5.2}, "sites": [["V", "2a", 0, 0.1091, 0], ["Ni", "2a", 0, 0.2234, 0.4998], ["Ni", "2b", 0.5, 0.4755, 0.5137], ["P", "2a", 0, 0.3798, 0.8316], ["P", "2b", 0.5, 0.0717, 0.6639], ["P", "2b", 0.5, 0.2837, 0.2036]], "relaxed_in": "r²SCAN", "starting_structure": "a calculated one from the Alexandria database"}, "values": {"plasma_frequency_eV": 3.06, "rms_fermi_velocity_1e5_m_per_s": 3.09, "resistivity_times_mean_free_path_1e-16_ohm_m2": 17.8, "lowest_plasma_frequency_eV": 2.6, "highest_plasma_frequency_eV": 3.31, "resistivity_times_mean_free_path_along_best_axis_1e-16_ohm_m2": 15.3, "resistivity_times_mean_free_path_along_worst_axis_1e-16_ohm_m2": 23.8}, "ground_state": {"method": "r²SCAN", "program": "dft", "energy_above_hull_meV_per_atom": 44, "magnetic_order": "none"}, "notes_on_the_results": {"notes": ["The plasma frequency is 3.31 eV along a, 3.21 along c and 2.60 along b, with a root mean square of 3.06. On their own k-mesh, these sums have 0.46 states per eV and atom at the Fermi level.", "The resistivity times λ is 15.3 × 10⁻¹⁶ Ω m² along c, 16.4 along a and 23.8 along b, with a harmonic mean of 17.8."]}, "run_times": {"this_property": ["r²SCAN single point with band energies, 8 runs (12 atoms, 288 k-points): from 10 s (bands at 100 k-points) to 28 s (bands at 600 k-points) on 16 vCPUs (AMD EPYC), summing to 3.0 min.", "BoltzTraP2, band interpolation and Boltzmann transport, 4 runs (12 atoms, 4 bands): from 3 s (100 irreducible k-points) to 16 s (1,620 irreducible k-points) on 4 vCPUs (AMD EPYC), summing to 27 s.", "Together these used 49 vCPU-minutes."]}}